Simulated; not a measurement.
{"formula": "Ba2YFe3O8", "space_group": "P4/mmm", "property": "surface energy and band edges", "of": {"face": "(0 0 1)", "terminations": ["Fe, with 2 O at 0.50 Å beneath it as cut", "O, with Ba at 0.26 Å beneath it as cut"]}, "method": {"name": "r²SCAN+U (U = 2.5 eV on Fe) on a slab", "program": "dft"}, "notes": ["The cut breaks 26.0 Ba–O (3.26 Å) and 6.5 Fe–O (1.84 Å) bonds per nm², for the two new faces together.", "The slab's two sides differ, so its energy and stress are their means, and any pair of numbers is in the order of the terminations.", "With a U, the d or f electrons at a face may have several states, and no other was sought.", "The slab is bare and stoichiometric. A learned potential (PET-OMat) chose its cut.", "The remaining notes are on the crystal's structure and ground state.", "In our tests on oxides, the gap in r²SCAN with a U missed measured ones by 0.5 eV on average, and was about as often too wide as too narrow.", "r²SCAN+U can choose the wrong magnetic order, or give one to a crystal that really has none."], "caution": "Some of these results are doubtful; see the notes after them.", "values": {"mean_surface_energy_J_per_m2": null, "ionisation_energy_eV": null, "electron_affinity_eV": null}, "structure": {"cell": {"a": 3.924, "c": 11.835}, "sites": [["Ba", "2g", 0, 0, 0.3376], ["Y", "1a", 0, 0, 0], ["Fe", "1d", 0.5, 0.5, 0.5], ["Fe", "2h", 0.5, 0.5, 0.1599], ["O", "2e", 0, 0.5, 0.5], ["O", "2h", 0.5, 0.5, 0.3156], ["O", "4i", 0, 0.5, 0.1173]], "relaxed_in": "r²SCAN+U (U = 2.5 eV on Fe)", "starting_structure": "a calculated one from the Materials Project", "slab": {"atoms": 56, "thickness_A": 23.7, "surface_cell": {"a": 5.55, "b": 5.55, "gamma": 90.0}}}, "ground_state": {"method": "r²SCAN+U", "program": "dft", "energy_above_hull_meV_per_atom": 1, "magnetic_order": "antiferromagnetic"}, "notes_on_the_results": {"notes": ["Those differ slightly, which adds to the error of any difference between the runs, and can by itself fail a check.", "As cut, the slab has an electric field inside, from a polar cut or from charge that passes between its sides, and it wasn't relaxed. Another termination of this face needn't have one. Such a field tilts a slab's levels, and makes its energy depend on its thickness. So its figures are unreliable, and none is given as a value."], "on_the_method": {"known_error": "None applies, since it gives no value."}}, "run_times": {"this_property": ["The learned potential PET-OMat, first guess at the structure, which DFT may not use (28 atoms): 10 s on 4 vCPUs (AMD EPYC).", "The learned potential PET-OMat, screening and relaxations of candidate slabs, 8 runs: from 14 s (at most 96 atoms) to 6.2 min (at most 200 atoms, 7 faces) on 16 vCPUs (AMD EPYC), summing to 19 min.", "r²SCAN+U single point, 31 runs (spin-polarised): from 22 s (28 atoms, 63 k-points) to 24 min (168 atoms, 9 k-points, cell with vacuum) on 16 vCPUs (AMD EPYC), summing to 2.3 h.", "r²SCAN+U single point, 4 runs (28 atoms, spin-polarised): from 52 s to 79 s (both of those: 48 k-points) on 4 vCPUs (AMD EPYC), summing to 4.3 min.", "r²SCAN+U single point, 4 runs (spin-polarised, cell with vacuum): from 15 min (140 atoms, 35 k-points) to 48 min (168 atoms, 28 k-points) on 32 vCPUs (AMD EPYC), summing to 2.2 h.", "r²SCAN+U single point, 2 runs (140 atoms, spin-polarised, cell with vacuum): 22 min (9 k-points) and 1.8 h (49 k-points) on 32 vCPUs.", "r²SCAN+U relaxation in a fixed cell, 11 runs (spin-polarised, cell with vacuum): from 1.7 min (84 atoms, 6 k-points, 6 steps) to 24 min (168 atoms, 6 k-points, 9 steps) on 16 vCPUs (AMD EPYC), summing to 76 min.", "r²SCAN+U relaxation in a fixed cell, 2 runs (168 atoms, spin-polarised, cell with vacuum): 37 min (9 k-points, 17 steps) and 49 min (15 k-points, 9 steps) on 32 vCPUs (AMD EPYC).", "r²SCAN+U single point with band energies (168 atoms, 28 k-points, bands at 15 k-points, spin-polarised, cell with vacuum): 31 min on 32 vCPUs (AMD EPYC).", "r²SCAN+U single point with band energies (28 atoms, 25 k-points, bands at 1 k-point, spin-polarised): 27 s on 4 vCPUs (AMD EPYC).", "r²SCAN+U single point with band energies, 5 runs (spin-polarised, cell with vacuum): from 6.3 min (140 atoms, 6 k-points, bands at 14 k-points) to 18 min (168 atoms, 8 k-points, bands at 17 k-points) on 16 vCPUs (AMD EPYC), summing to 62 min.", "HSE06 single point with band energies (28 atoms, 25 k-points, bands at 2 k-points, spin-polarised): 63 s on 16 vCPUs (AMD EPYC).", "HSE06 single point, 2 runs (112 atoms, spin-polarised, cell with vacuum): 22 min (6 k-points) and 24 min (9 k-points) on 32 vCPUs (Intel Xeon).", "HSE06 single point, 4 runs (spin-polarised, cell with vacuum): from 3.4 min (84 atoms, 2 k-points) to 15 min (112 atoms, 3 k-points) on 16 vCPUs (AMD EPYC), summing to 29 min.", "Together these used 313 vCPU-hours.", "These runs were for 8 cuts of its faces together."]}}